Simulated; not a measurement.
{"formula": "Li6AsS5I", "space_group": "Cc", "property": "refractive index and optical absorption", "method": {"name": "r²SCAN by independent particles, moved to HSE06's gap, without excitons, local fields, phonons or spin–orbit coupling", "program": "dft", "known_error": "In our tests on 54 crystals with direct gaps over 1.2 eV, it missed the refractive index measured below the gap by 3% on average, while Abbe numbers were about a quarter too high, and absorption near the edge was often only half the measured."}, "notes": ["If p, d or f levels of I form a band edge, spin–orbit coupling mixes them, which can brighten a weak or forbidden transition, though not one that parity forbids, and can shrink the spread between polarisations.", "The onsets share the error of HSE06's gap. In our tests on 150 semiconductors to which it gave 1 to 4 eV, HSE06 missed the measured gap by 0.3 eV on average, and was up to about 1 eV too narrow in ionic ones.", "The remaining notes are on the crystal's structure and ground state.", "The gap in r²SCAN is typically 20 to 30% too narrow, by our tests.", "With spin–orbit coupling a gap in r²SCAN is usually too narrow, so it needn't be nearer the real one than the gap without."], "caution": "Some of these results are doubtful; see the notes after them.", "values": {"refractive_index_at_long_wavelengths": 2.03, "electronic_permittivity": 4.13, "refractive_index_at_589_nm": 2.11, "refractive_index_at_589_nm_by_polarisation": {"at 5° from a": 2.1, "nearly perpendicular to the ab plane": 2.11, "along b": 2.12}, "birefringence_at_long_wavelengths": 0.013, "birefringence_at_589_nm": 0.017, "abbe_number": null, "onset_of_direct_absorption_at_1_per_μm_eV": 3.32, "onset_above_band_gap_eV": 0.86, "onset_of_direct_absorption_at_10_per_μm_eV": 4.0, "direct_absorption_at_589_nm_per_μm": 0, "efficiency_of_an_ideal_solar_cell_0.5_μm_thick_by_direct_absorption_percent": 5.6}, "structure": {"cell": {"a": 12.545, "b": 7.163, "c": 12.637, "beta": 108.96}, "sites": [["Li", "4a", 0, 0.0018, 0], ["Li", "4a", 0.0149, 0.4807, 0.4997], ["Li", "4a", 0.0173, 0.333, 0.2], ["Li", "4a", 0.1866, 0.249, 0.9214], ["Li", "4a", 0.2069, 0.01, 0.6928], ["Li", "4a", 0.2886, 0.4183, 0.1873], ["As", "4a", 0.2501, 0.2443, 0.4528], ["S", "4a", 0.067, 0.2352, 0.3941], ["S", "4a", 0.1232, 0.2519, 0.0802], ["S", "4a", 0.3036, 0.4925, 0.3855], ["S", "4a", 0.3125, 0.0025, 0.8926], ["S", "4a", 0.314, 0.2533, 0.6343], ["I", "4a", 0.0063, 0.2505, 0.6951]], "relaxed_in": "r²SCAN", "starting_structure": "a calculated one from the Materials Cloud three-dimensional crystals database, as copied in the data set Massive Atomic Diversity"}, "ground_state": {"method": "r²SCAN", "program": "dft", "energy_above_hull_meV_per_atom": 0, "magnetic_order": "none"}, "notes_on_the_results": {"notes": ["Every transition is moved up by 0.71 eV, which makes the least direct gap 2.46 eV, as in HSE06. That is also its band gap.", "The transition across r²SCAN's least direct gap, at Γ, is weak: its Kane energy 2|p|²/m is 0.29 eV, as a mean over polarisations. That is summed over the 2 transitions within about 0.03 eV of the lowest. The first transition at that point whose mean Kane energy is 1 eV or more lies 1.27 eV higher.", "Direct absorption that is under 1 per μm, but can still matter in a thick piece, begins at the least direct gap of 2.46 eV.", "Some polarisation reaches 1 per μm at 3.26 eV, and at 3.38 eV all of them do, a spread of 0.12 eV. The first polarisation lies along b and the last at 53° from a, 90° apart.", "Up to 9 eV, the mean ε₂, smoothed, has peaks of 1.6 at 4.5 eV and 10 at 7.6 eV.", "The mean index rises by 0.0714 from 656 to 486 nm, for an Abbe number of 15.5, which doesn't count, since the crystal absorbs at or near those wavelengths.", "Sunlight (AM1.5G) offers 6.7 mA/cm² above the band gap of 2.46 eV, of which a film 500 nm thick on a mirror, with no reflection at its front, absorbs 2.8. With only the radiative loss of a perfect absorber with that gap, a film's efficiency would be 5.6%.", "Spin–orbit coupling, which is left out, narrows the least direct gap by 0.12 eV, and may move the onsets by as much.", "The remaining notes are on the crystal's structure and ground state.", "The competing phase LiI in space group P6_3mc has its ions in tetrahedra, and isn't the usual form, which is rock salt."]}, "run_times": {"this_property": ["HSE06 single point with band energies (26 atoms, 24 k-points, bands at 3 k-points): 45 s on 32 vCPUs (AMD EPYC).", "r²SCAN single point with independent-particle optics, 2 runs (26 atoms, 32 k-points): 49 s (1 k-point for the optics, 42 empty bands) and 24 min (102 empty bands) on 4 vCPUs (AMD EPYC).", "Together these used 2.1 vCPU-hours."]}}